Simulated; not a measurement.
{"subject": "Segregation of Pd to the coincidence interface of Cu(111) with Ru(0001)", "series": ["Guests at the coincidence interface of Cu(111) with Ru(0001), in which the guest changes", "Pd at the interfaces of Cu (fcc), in which the other material or the faces that meet changes"], "method": "Plane-wave PAW r²SCAN, at a cutoff of 450 eV, with no spin–orbit coupling, zero-point energy or entropy. The periodic cell has 139 sites and one guest for every 0.72 nm² of the interface, 9.1 Å from its images. Its size is fixed, and its second interface, whose atoms are held, is 14.7 Å away across the Cu. The learned potential PET-MAD proposed forms at the interface from 25 starts. r²SCAN relaxed 9 of those forms, mostly the likeliest to be lowest. The perfect crystal, in a cell of 108 sites, was searched likewise. The starts had the guest both on sites and in holes, and an atom that it replaces goes to the perfect crystal. A guest beside a vacancy wasn't tried, and a large one may lie lower there. Nor was it tried on the sites of the Ru or inside that, where it may lie lower. Relaxations ran to 0.015 eV/Å, looser than the program's default, on 6 k-points with a Gaussian smearing of 0.25 eV. Each energy is a single point on 35 k-points, at a smearing of 0.15 eV, with a search for lower electronic states, extrapolated to no smearing. In those the program solves a few k-points and interpolates to the rest, which isn't its default, and the search's trials take a coarser mesh. The other cells' meshes are about as dense. The other methods are such single points on r²SCAN's lowest structures, scaled to their own volume of Cu: PBEsol (360 eV, lengths × 0.9964) and RPBE (360 eV, lengths × 1.0269). Neighbours are an element's atoms up to 1.25 times as far as its nearest. A segregation energy is a form's energy less that of the guest's lowest form in the perfect crystal, so a negative one means that the interface binds it. Whether the guest would dissolve or precipitate isn't tested.", "known_errors": "In our tests on 6 cases at interfaces, twice the area moved the lowest segregation energy by 0.04 eV on average (8% of the mean size, and at most 0.11 eV), and the change in the work of separation by 0.07 eV on average (8% of the mean size, and at most 0.18 eV). Harder searches on other potentials found a form over 0.05 eV lower, in the bulk or at the interface, in none of 20 random cases, and on the faces in 4 of 20. None of those tests had a compound wire or SiO2. ", "lab_check": "Too few measurements could be compared to pass or fail our segregation energies at interfaces. Against the only one, a loosely measured enthalpy at Al's interface with Al₂O₃, r²SCAN bound the guest too weakly, by 57% of the measured size.", "clean_interface": {"method": "r²SCAN", "surface_cells_of_wire_and_partner": [13, 12], "angle_between_their_shortest_lattice_vectors_deg": 16.1, "wire_strain_percent": 0, "partner_principal_strains_percent": [-2.7, -2.7], "wire_thickness_A": 14.7, "partner_thickness_A": 8.7, "wire_atoms_in_a_full_layer": 13, "wire_atoms_added_at_the_interface": 0, "wires_outer_layers": [{"atoms": 13, "spacing_from_the_partners_first_layer_A": 2.29}], "pairs_across_the_interface": {"Cu-Ru": {"shortest_A": 2.47, "within_3.34_A": {"pairs_per_nm2": 58.4, "mean_A": 2.85}}}, "work_of_separation_J_m2": 3.27, "work_of_parting_one_layer_within_the_wire_J_m2": 3.22, "found_by": "learned potentials' searches over translations and the number of the wire's atoms, with the lowest forms relaxed in r²SCAN. The orientation and termination were chosen, and the interface was kept sharp."}, "in_the_perfect_crystal": [{"form": "in place of Cu", "r²SCAN": {"site_without_the_guest": {"neighbours": "12 Cu at a mean 2.53 Å", "Voronoi_volume_A3": 11.4}, "guest_to_neighbours_A": {"Cu": [2.57, 2.57, 2.57, 2.57, 2.57, 2.57, 2.57, 2.57, 2.57, 2.57, 2.57, 2.57]}, "guest_Voronoi_volume_A3": 12.0, "largest_move_of_the_host_A": 0.04, "guest_Bader_charge_e": -0.41}}], "at_the_interface": [{"form": "in place of Cu, 3.2 Å from the plane", "such_places_per_nm2": 4.17, "r²SCAN": {"site_without_the_guest": {"neighbours": "12 Cu at a mean 2.54 Å", "Voronoi_volume_A3": 11.5}, "guest_to_neighbours_A": {"Cu": [2.54, 2.56, 2.56, 2.56, 2.58, 2.58, 2.58, 2.59, 2.59, 2.59, 2.6, 2.6]}, "guest_Voronoi_volume_A3": 12.1, "largest_move_of_the_host_A": 0.07, "guest_Bader_charge_e": -0.41, "segregation_energy_eV": 0.03}}, {"form": "in place of Cu, 3.2 Å from the plane", "such_places_per_nm2": 4.17, "r²SCAN": {"site_without_the_guest": {"neighbours": "12 Cu at a mean 2.53 Å", "Voronoi_volume_A3": 11.4}, "guest_to_neighbours_A": {"Cu": [2.55, 2.55, 2.55, 2.56, 2.56, 2.57, 2.57, 2.58, 2.58, 2.59, 2.59, 2.62]}, "guest_Voronoi_volume_A3": 12.0, "largest_move_of_the_host_A": 0.07, "guest_Bader_charge_e": -0.42, "segregation_energy_eV": 0.04}}, {"form": "in place of Cu, 3.2 Å from the plane", "such_places_per_nm2": 4.17, "r²SCAN": {"site_without_the_guest": {"neighbours": "12 Cu at a mean 2.53 Å", "Voronoi_volume_A3": 11.4}, "guest_to_neighbours_A": {"Cu": [2.53, 2.55, 2.56, 2.56, 2.56, 2.57, 2.57, 2.58, 2.59, 2.6, 2.6, 2.61]}, "guest_Voronoi_volume_A3": 12.0, "largest_move_of_the_host_A": 0.12, "guest_Bader_charge_e": -0.41, "segregation_energy_eV": 0.04}}, {"form": "in place of Cu, 3.2 Å from the plane", "such_places_per_nm2": 4.17, "r²SCAN": {"site_without_the_guest": {"neighbours": "12 Cu at a mean 2.53 Å", "Voronoi_volume_A3": 11.4}, "guest_to_neighbours_A": {"Cu": [2.5, 2.54, 2.54, 2.56, 2.56, 2.57, 2.57, 2.57, 2.59, 2.6, 2.61, 2.63]}, "guest_Voronoi_volume_A3": 12.0, "largest_move_of_the_host_A": 0.06, "guest_Bader_charge_e": -0.42, "segregation_energy_eV": 0.05}}, {"form": "in place of Cu, 3.3 Å from the plane (the tightest site)", "such_places_per_nm2": 1.39, "r²SCAN": {"site_without_the_guest": {"neighbours": "12 Cu at a mean 2.52 Å", "Voronoi_volume_A3": 11.3}, "guest_to_neighbours_A": {"Cu": [2.54, 2.54, 2.54, 2.56, 2.56, 2.56, 2.57, 2.57, 2.57, 2.59, 2.59, 2.6]}, "guest_Voronoi_volume_A3": 11.9, "largest_move_of_the_host_A": 0.08, "guest_Bader_charge_e": -0.41, "segregation_energy_eV": 0.07}}, {"form": "in place of Cu, 1.2 Å from the plane (the roomiest site)", "such_places_per_nm2": 4.17, "r²SCAN": {"site_without_the_guest": {"neighbours": "9 Cu at a mean 2.52 Å and 1 Ru at a mean 2.47 Å", "Voronoi_volume_A3": 12.2}, "guest_to_neighbours_A": {"Ru": [2.51], "Cu": [2.53, 2.53, 2.55, 2.56, 2.56, 2.57, 2.59, 2.62, 2.63]}, "guest_Voronoi_volume_A3": 13.0, "largest_move_of_the_host_A": 0.14, "guest_Bader_charge_e": -0.35, "segregation_energy_eV": 0.08}}], "lowest_form": {"segregation_energy_eV": {"r²SCAN": 0.03, "PBEsol": 0.03, "RPBE": -0.02}, "agreement": "In r²SCAN, PBEsol and RPBE the value is within 0.05 eV of zero."}, "cohesion": {"method": "The cell is parted between its two materials by 13 Å of vacuum, with a dipole correction, and relaxed. The change in the work of separation is the guest's energy on the faces less that in its lowest form at the interface (Rice and Wang's measure), so a positive one strengthens it and a negative one embrittles it. This is ideal brittle parting, with no plasticity, and it matters only as far as the guest gathers there. r²SCAN relaxed 4 of the potential's forms on the faces. The two materials stay joined at the cell's second interface.", "lab_check": "This sort missed its lab check, of the sign of a guest's effect on adhesion. With the guest in the lowest form that counted on either face, r²SCAN (in some cases r²SCAN+rVV10) had the right sign in 12 of 13 cases where it lowers a measured adhesion, and in 6 of 11 where it raises one (3 of 11 before we found values on oxides' faces unsound, and stopped counting them). With the guest kept on the wire's face those were 9 of 13 and 9 of 11. Most of the measurements are loose, and a bare face can be far more reactive than a real one.", "doubts": ["Some of these results are doubtful; see the notes after them."], "with_the_guest_on_the_face_of_the_wire": {"form": "in place of Cu, in the outermost plane of the face of Cu", "r²SCAN": {"site_without_the_guest": {"neighbours": "9 Cu at a mean 2.52 Å"}, "guest_to_neighbours_A": {"Cu": [2.57, 2.57, 2.57, 2.57, 2.57, 2.57, 2.6, 2.6, 2.6]}, "largest_move_of_the_host_A": 0.08, "guest_Bader_charge_e": -0.39, "change_in_work_function_eV": 0.01, "segregation_energy_eV": -0.19}, "change_in_work_of_separation_eV_per_guest": {"r²SCAN": -0.22, "PBEsol": -0.17, "RPBE": -0.12}, "at_this_coverage": {"r²SCAN": {"J_m2": -0.05, "percent_of_the_clean_work": -1.5}}, "agreement": "The methods agree on the sign. In r²SCAN, PBEsol and RPBE it lowers the work of separation of the interface. They span 0.10 eV, or 45% of the largest."}, "with_the_guest_on_the_face_of_the_other_material": {"form": "added, 2.1 Å beyond the outermost plane of the face of Ru", "r²SCAN": {"guest_to_neighbours_A": {"Ru": [2.58, 2.58, 2.58]}, "largest_move_of_the_host_A": 0.04, "guest_Bader_charge_e": -0.14, "change_in_work_function_eV": -0.52, "segregation_energy_eV": 0.68}, "change_in_work_of_separation_eV_per_guest": {"r²SCAN": 0.65, "PBEsol": 0.72, "RPBE": 0.46}, "at_this_coverage": {"r²SCAN": {"J_m2": 0.14, "percent_of_the_clean_work": 4.4}}, "agreement": "The methods agree on the sign. In r²SCAN, PBEsol and RPBE it raises the work of this parting, which isn't the easiest. They span 0.26 eV, or 36% of the largest."}, "notes_on_the_results": {"doubts": ["The clean Cu parts more easily within itself, so this isn't where the joint would break, and its own atoms may also gain by staying on the other face."]}}, "structure": {"about": "The lowest form at the interface, relaxed in r²SCAN, in Å, from the guest outwards. The interface is normal to z.", "cell": [[8.849, 2.189, 0.0], [-6.32, 6.568, 0.0], [0.0, 0.0, 23.36]], "atoms": "Pd 0.00 0.00 0.00; Cu -1.28 -2.20 -0.06; Cu 2.55 -0.02 -0.05; Cu 1.24 2.24 -0.01; Cu -1.31 2.20 0.00; Cu 1.28 -2.23 -0.01; Cu -1.39 -0.62 2.08; Cu 1.26 0.74 -2.13; Cu -0.03 1.47 2.13; Cu -0.01 -1.48 -2.13; Cu -1.30 0.73 -2.12; Cu 1.30 -0.82 2.09; Cu -2.60 0.00 -0.05; Cu 2.43 1.34 2.02; Cu -0.01 -2.84 2.08; Cu -0.05 2.91 -2.09; Cu 2.50 -1.47 -2.10; Cu -2.55 -1.46 -2.13; Cu -2.62 1.47 2.06; Cu -2.50 -2.80 1.95; Cu -1.16 3.66 2.04; Cu 2.48 2.93 -2.11; Cu 3.77 0.73 -2.13; Cu 1.23 -3.66 -2.09; Cu 3.78 -2.23 -0.06; Cu 3.86 -0.83 1.94; Cu -2.57 2.90 -2.10; Cu -3.84 2.16 -0.02; Cu 1.24 -0.73 -4.17; Cu -1.30 -3.66 -2.11; Cu -0.04 1.45 -4.18; Cu 1.28 3.70 2.07; Cu -3.83 0.72 -2.11; Cu -1.29 -0.74 -4.18; Cu 2.57 -2.98 2.08; Ru 1.01 0.37 4.33; Cu -3.97 -0.74 1.94; Ru -0.87 -1.52 4.34; Ru -1.49 1.06 4.33; Cu 5.04 0.00 -0.11; Cu 2.49 1.46 -4.18; Cu -0.04 -2.93 -4.16; Cu -2.56 1.44 -4.17; Ru 1.62 -2.20 4.34; Cu -5.13 0.01 -0.07; Ru 0.36 2.88 4.32; Ru -3.36 -0.76 4.34; Ru 3.51 -0.35 4.34; Cu 5.02 -1.47 -2.12; Cu 2.49 -2.93 -4.16; Cu 1.21 3.64 -4.16; Cu 3.75 -0.74 -4.18; Ru 2.93 2.19 4.33; Cu -1.31 3.63 -4.17; Cu -2.57 -2.93 -4.17; Cu -3.82 -0.74 -4.18; Cu -5.16 1.44 2.07; Ru -0.25 -4.07 4.33; Ru -4.02 1.81 4.33; Cu -0.03 -0.01 -6.24; Ru -0.46 -0.03 6.45; Cu 6.30 -2.18 -0.04; Ru 4.14 -2.94 4.33; Cu 1.22 -2.19 -6.21; Cu 2.49 0.01 -6.24; Cu 1.21 2.19 -6.24; Cu -6.35 2.21 -0.02; Cu -1.31 -2.21 -6.23; Cu -1.31 2.17 -6.24; Cu -5.10 1.45 -4.16; Cu -2.55 -0.02 -6.24; Ru 2.06 -0.75 6.44; Ru 1.43 1.81 6.44; Ru 0.17 -2.58 6.47; Ru -1.10 2.53 6.45; Ru -2.36 -1.85 6.43; Ru -2.99 0.71 6.44; Ru 6.04 -1.16 4.34; Cu 3.74 -2.20 -6.22; Cu -3.83 2.17 -6.21; Ru 3.96 1.08 6.42; Ru 2.69 -3.31 6.47; Cu 5.01 -0.01 -6.24; Ru 4.58 -1.48 6.42; Cu -5.09 0.00 -6.23; Cu -0.06 -1.49 -8.28; Cu 1.22 0.74 -8.32; Cu -1.29 0.70 -8.32; Ru -5.52 1.44 6.46; Ru 1.01 0.35 8.60; Cu 2.46 -1.42 -8.27; Ru -0.89 -1.48 8.60; Ru -1.52 1.07 8.60; Cu -0.07 2.90 -8.32; Cu -2.57 -1.50 -8.31; Ru 1.65 -2.21 8.62; Cu 1.22 -3.66 -8.22; Ru 0.37 2.90 8.60; Cu 6.26 -2.21 -6.23; Cu -3.79 0.71 -8.27; Cu 2.50 2.90 -8.28; Cu -2.58 2.93 -8.28; Cu 3.77 0.74 -8.31; Cu -1.35 -3.70 -8.26; Cu -6.37 2.17 -6.21; Ru -3.42 -0.76 8.58; Ru 3.54 -0.38 8.58; Ru 2.90 2.17 8.60; Ru -0.26 -4.03 8.62; Ru -4.05 1.80 8.62; Cu 4.98 -1.46 -8.31; Ru 7.12 -2.21 6.45; Ru 4.17 -2.94 8.60; Cu 1.08 -0.75 -10.35; Cu -1.36 -0.80 -10.38; Cu -0.05 1.44 -10.41; Ru 6.06 -1.11 8.58; Cu -0.10 -3.06 -10.26; Ru -0.45 0.00 10.73; Cu -2.51 1.56 -10.35; Cu 2.55 1.43 -10.38; Cu 2.40 -2.83 -10.26; Ru 2.09 -0.76 10.71; Ru 1.40 1.82 10.73; Ru 0.19 -2.53 10.70; Cu 1.29 3.52 -10.35; Cu 3.69 -0.70 -10.40; Ru -1.10 2.51 10.73; Cu -3.77 -0.72 -10.40; Cu -1.33 3.70 -10.38; Ru -2.37 -1.81 10.71; Ru -3.02 0.69 10.71; Ru 3.93 1.06 10.71; Cu -4.97 1.46 -10.26; Ru 2.72 -3.34 10.70; Ru 4.61 -1.49 10.71; Ru -5.57 1.44 10.70; Cu 6.26 -0.82 -10.40; Ru 7.11 -2.17 10.71"}, "run_times": ["relaxations with the learned potential PET-MAD, which propose the guest's sites, 3 runs (108 to 139 atoms): 123 to 434 s each on 16 vCPUs (AMD EPYC).", "r²SCAN relaxation, 16 runs (108 to 139 atoms): 95 to 934 s each on 8 vCPUs (AMD EPYC, Intel Xeon).", "r²SCAN single point, with a search for lower electronic states, in the DFT code, 9 runs (108 to 139 atoms): 354 to 3,375 s each on 16 vCPUs (AMD EPYC, Intel Xeon).", "PBEsol stresses of the perfect crystal, for its lattice, in the DFT code (1 atoms): 4 s on 16 vCPUs (AMD EPYC).", "PBEsol single point, with a search for lower electronic states, in the DFT code, 2 runs (108 atoms): 319 to 755 s each on 8 vCPUs (AMD EPYC, AMD EPYC 9755).", "RPBE stresses of the perfect crystal, for its lattice, in the DFT code (1 atoms): 5 s on 16 vCPUs (AMD EPYC).", "RPBE single point, with a search for lower electronic states, in the DFT code, 2 runs (108 atoms): 466 to 731 s each on 8 vCPUs (AMD EPYC, Intel Xeon).", "PBEsol single point, with a search for lower electronic states, in the DFT code (139 atoms): 1,445 s on 16 vCPUs (Intel Xeon).", "PBEsol single point, with a search for lower electronic states, in the DFT code, 4 runs (139 to 140 atoms): 26 to 44 s each on one H100.", "RPBE single point, with a search for lower electronic states, in the DFT code (139 atoms): 462 s on 16 vCPUs (Intel Xeon).", "RPBE single point, with a search for lower electronic states, in the DFT code, 2 runs (139 atoms): 28 to 43 s each on one H200.", "r²SCAN relaxation, 3 runs (139 to 140 atoms): 341 to 531 s each on 16 vCPUs (Intel Xeon).", "r²SCAN relaxation, 2 runs (139 to 140 atoms): 13 to 17 s each on one H100.", "r²SCAN single point, with a search for lower electronic states, in the DFT code, 4 runs (139 to 140 atoms): 77 to 84 s each on one H100.", "PBEsol single point, with a search for lower electronic states, in the DFT code (139 atoms): 40 s on one H200.", "RPBE single point, with a search for lower electronic states, in the DFT code, 3 runs (139 to 140 atoms): 36 to 39 s each on one H100."]}